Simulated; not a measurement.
{"formula": "MnFeCo2", "space_group": "P4/mmm", "property": "relaxed structure and formation energy", "method": {"name": "r²SCAN", "program": "dft", "known_error": "On magnetic metals in our tests, it missed measured formation enthalpies by 0.08 eV per atom and volumes by 2% on average. Its competing phases and elements may have used one too. Put on one zero, their energies agreed within 0.13 meV per atom in nine of ten, but about one magnetic run in fifty ended in another state."}, "notes": ["A learned potential took the relaxation's first steps, and DFT finished it. No distortion of lower symmetry was looked for, except any that an order of spins or orbitals brings, so the crystal may be unstable against one.", "The hull is built from a list of measured and predicted phases of these elements, in the same method. Most of those were relaxed by a learned potential and then loosely by DFT, which in a few left the potential's cell as it was.", "In our tests the cohesive energies of 22 transition metals missed by 0.4 eV per atom on average, and a compound carries its elements' errors in proportion.", "The states at the Fermi level are averaged over about 0.1 eV.", "The formation energy is relative to antiferromagnetic δ-Mn (lower in r²SCAN than its usual form), ferromagnetic bcc Fe and ferromagnetic fcc Co (lower in r²SCAN than its usual form).", "r²SCAN puts the magnetic metals Cr, Fe and Co too low in energy beside many of their compounds, so one that has been made can seem unstable, most of all where that element is among its competing phases. In our tests, the formation energies of CoSb, Co₂P, Zr₂Co, HfCo₂, FeGe, FeSi and Cr₃Si lay about 0.1 to 0.2 eV per atom above measured ones, but those of Pt's alloys with Cr or Fe (CrPt₃, FePt, FePt₃ and Fe₃Pt) lay about as far below.", "r²SCAN can give a metal moments that are too large, or that the real one lacks, and can choose the wrong order."], "caution": "Some of these results are doubtful; see the notes after them.", "structure": {"cell": {"a": 4.023, "c": 2.838}, "sites": [["Mn", "1a", 0, 0, 0], ["Fe", "1c", 0.5, 0.5, 0], ["Co", "2e", 0, 0.5, 0.5]], "relaxed_in": "r²SCAN", "before_relaxation": {"source": "a calculated one from the Alexandria database", "space_group": "P4/mmm", "cell": {"a": 3.579, "c": 3.462}, "sites": [["Mn", "1a", 0, 0, 0], ["Fe", "1c", 0.5, 0.5, 0], ["Co", "2e", 0, 0.5, 0.5]]}}, "values": {"formation_energy_eV_per_atom": -0.203, "energy_above_hull_meV_per_atom": 15, "cohesive_energy_eV_per_atom": 4.54, "band_gap_eV": 0.0, "states_at_fermi_level_per_eV_per_atom": 0.32, "unenhanced_sommerfeld_coefficient_mJ_per_K2_per_mol_of_atoms": 0.76, "density_g_per_cm3": 8.27, "volume_Å3_per_atom": 11.48, "magnetic_order": "ferromagnetic", "kind_of_order_is_decided_in_this_method": true, "net_moment_μB_per_formula_unit": 9.07, "dimensions_of_bonding": 3, "is_polar": false, "nearest_neighbours_Å": {"Fe–Co": 2.46, "Mn–Co": 2.46}, "neighbours": {"Mn": "8 Co at 2.46 Å, 2 Mn at 2.84 Å and 4 Fe at 2.84 Å", "Fe": "8 Co at 2.46 Å, 2 Fe at 2.84 Å and 4 Mn at 2.84 Å", "Co": "4 Mn at 2.46 Å, 4 Fe at 2.46 Å and 6 Co at 2.84 Å"}, "lowest_mixture_of_other_formulas": [{"formula": "MnFe3Co4", "space_group": "P4/mmm", "share_of_atoms": 0.667, "formation_energy_eV_per_atom": -0.233, "structure_is_from": "Alexandria"}, {"formula": "MnCo2", "space_group": "Cmmm", "share_of_atoms": 0.167, "formation_energy_eV_per_atom": -0.151, "structure_is_from": "our own calculations"}, {"formula": "Mn2Co", "space_group": "I4/mmm", "share_of_atoms": 0.167, "formation_energy_eV_per_atom": -0.227, "structure_is_from": "our own calculations"}], "energy_above_that_mixture_meV_per_atom": 15}, "notes_on_the_results": {"notes": ["The crystal's relaxation moved far from the starting structure.", "Another structure of this formula, one built by analogy with a form of MnNiAl₂, in space group P4/mmm too, lies 3 meV per atom above the crystal, which counts as a tie, and has nearly the same volume.", "The relaxed crystal is itself among the listed phases, one from Alexandria."]}, "run_times": {"relaxation_and_ground_state": ["The learned potential PET-OMat, first guess at the structure, which DFT may not use (4 atoms): 8 s on 4 vCPUs (AMD EPYC).", "r²SCAN single point, 18 runs (spin-polarised): from 7 s (4 atoms, 200 k-points) to 24 s (8 atoms, 504 k-points, light settings) on 4 vCPUs (AMD EPYC), summing to 3.9 min.", "r²SCAN single point, 2 runs (8 atoms, spin-polarised): 9 s (8×8×8 k-mesh, light settings) and 24 s (936 k-points) on 16 vCPUs (AMD EPYC).", "r²SCAN relaxation, 4 runs (4 atoms, spin-polarised): from 12 s (800 k-points, 4 steps) to 32 s (864 k-points, 10 steps) on 4 vCPUs (AMD EPYC), summing to 81 s.", "r²SCAN relaxation, 2 runs (spin-polarised): 20 s (4 atoms, 4,608 k-points, 6 steps) and 20 s (8 atoms, 420 k-points, 7 steps) on 16 vCPUs (AMD EPYC).", "r²SCAN single point, 3 runs (4 atoms, spin-polarised, light settings): from 30 s (972 k-points) to 2.5 min (882 k-points) on 4 vCPUs (AMD EPYC), summing to 4.7 min.", "r²SCAN single point with band energies (4 atoms, 4,608 k-points, bands at 385 k-points, spin-polarised): 38 s on 16 vCPUs (AMD EPYC).", "Together these used 70 vCPU-minutes."]}}